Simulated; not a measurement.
{"property": "how strain changes a hop's barrier", "host": "wurtzite BeO", "formula": "BeO", "defect": "In on a site of Be paired with a vacancy of Be", "symbol": "In_Be–v_Be", "method": "Plane-wave PAW DFT, in a supercell of 224 sites with one k-point away from Γ, Gaussian smearing of 0.01 eV and no symmetry, at 0 K and without vibrations, dispersion or spin–orbit coupling. The starts are the lowest form and the highest saddle of the lowest path for long-range travel that a search with elastic bands had found in r²SCAN, without strain and with an older build. That path keeps the vacancy within 3.8 Å of the guest. r²SCAN relaxed the atoms to 0.005 eV/Å without strain, and to 0.01 at each strain of the series. The saddle, to twice those forces, came from a minimum-mode search that tested its curvature and order once but not its ends, and was mostly followed by relaxations across that mode and our own Newton steps along it. HSE06 and PBEsol each moved the atoms again, without strain. Each method has its own lattice and elastic constants, and its cutoff's middle is 570 eV in r²SCAN, 510 eV in HSE06 and 510 eV in PBEsol. Each relaxed cell was searched for lower electronic states. A strained one starts from the unstrained structure and magnetic order, so another form may come lower under strain. Dipoles come from the stress less the perfect supercell's, averaged over the defect's own symmetry. Charged formation energies have Kumagai and Oba's correction, with r²SCAN's static permittivity and its slope in the strain. Their dipoles take the band edge's own slope, in place of the program's estimated offset. A barrier is a plain difference of energies.", "known_error": "This kind missed its check against measurements. The main methods missed five measured migration volumes, all small, by 93% of their mean size on average. Only one was in a host with a gap, germanium, where r²SCAN has the right sign but over twice the size. No saddle's anisotropy was checked. A migration volume can depend on the supercell's size, mostly in oxides and Ge. In r²SCAN a larger supercell changed 13 of 77 migration volumes by over 10% and 0.5 Å³, with a median of 19% among those. Ten of them were among the 32 in oxides, and two among the five in Ge.", "definitions": "Strain and stress are positive in tension. The conventional cell's a lies along x and its b in the plane of x and y, and tensors are listed as xx, yy, zz, yz, xz and xy. The elastic dipole is minus the formation energy's slope in the strain, with the atoms' chemical potentials fixed. The relaxation volume is that energy's slope in the pressure, where 1 Å³ is 6.24 meV/GPa. It's the crystal's change of volume at a fixed number of sites. An atom's listed neighbours are only its nearest, and may leave out bonds that are over about a tenth longer. So these volumes and the series leave out the new site that a vacancy's atom may take elsewhere, which its formation volume and enthalpy would include. A charged defect's values depend on where its electrons go, and have the Fermi level tied to the valence band's top unless they name the conduction band. Where a strain splits either edge, dipoles and slopes take its mean. The barrier is the saddle's energy over the lowest form's, which needn't lie beside it, and leaves out the defect's formation. The migration dipole is the saddle's less the mean over the lowest form's orientations, and a positive migration volume means that pressure raises the barrier. Under biaxial strain the crystal is a film on the named plane with a free face, and under uniaxial stress a bar along the named direction with free sides, both by linear elasticity. Slopes are for the printed orientation under each equivalent plane or direction. The series takes at each sign the one that lowers the energy most, as if the defect could turn, and does so for the form and the saddle separately, so it gives the easiest copy of this hop, which needn't be enough for long-range travel. The barrier's slopes hold only while a strain splits the lowest form's orientations by less than kT.", "notes": ["Another saddle on the path lay within 0.15 eV of this one, and could become the highest under strain.", "Another form lay within 0.15 eV of the lowest, and could fall below it under strain.", "This charge needn't be the stable one at a given Fermi level.", "The series changes the barrier by more than the margin at which the search met another path's top. No such rival was strained, so at the larger strains this needn't be the barrier to travel.", "Without strain, one such path runs only within one plane, or any equivalent one, and the search found none as low that spreads further."], "host_crystal": {"space_group": "P6_3mc", "a_b_c_Å": {"r²SCAN": [2.691, 2.691, 4.371], "HSE06": [2.684, 2.684, 4.357], "PBEsol": [2.692, 2.692, 4.371]}, "volume_per_atom_Å3": {"r²SCAN": 6.85, "HSE06": 6.8, "PBEsol": 6.86}, "bulk_modulus_GPa": {"r²SCAN": 225, "HSE06": 228, "PBEsol": 217}, "elastic_constants_in_r²SCAN_GPa": {"C11": 462, "C12": 125, "C13": 87, "C33": 501, "C44": 149, "C66": 168}, "band_gap_eV": {"r²SCAN": 8.56, "HSE06": 9.65, "PBEsol": 7.52}, "gap_under_pressure_meV_per_GPa": {"r²SCAN": 49.3, "HSE06": 50.0, "PBEsol": 48.1}}, "lowest_form": {"charge": -1, "net_spin_μB": 0, "structure_in_r²SCAN": {"point_group_within_0.1_Å": "m", "in_words": "One In lies between the sites, with 1 O at 1.88 Å, 4 O at 2.11 to 2.12 Å and 2 Be at 2.33 to 2.47 Å. One O has 2 Be at 1.51 Å and 1 In at 1.88 Å, and lies 0.56 Å from a site of O, which in the perfect crystal has 4 neighbours at a mean 1.65 Å. A site of Be, which in the perfect crystal has 4 neighbours at a mean 1.65 Å, is empty, with 4 O at 1.76 to 2.02 Å from its middle. A site of Be, which in the perfect crystal has 4 neighbours at a mean 1.65 Å, is empty, with 4 O at 1.75 to 2.02 Å from its middle. The host's other largest moves are Be by 0.30 Å.", "nearest_atoms_Å": ["O 0.00 -1.00 -0.70", "In 0.00 0.54 0.38", "Be 0.00 -2.27 0.11", "Be 0.00 -0.66 -2.18", "O 2.77 -0.61 -0.41", "O -2.78 -0.62 -0.41", "O 1.30 0.24 2.02", "O -1.29 0.24 2.02", "O -1.29 2.01 -0.43", "O 1.29 2.02 -0.43", "Be 0.00 2.86 0.10", "Be 0.00 -0.62 2.55"]}, "Bader_charges_and_volumes_in_r²SCAN": "In +1.96 e and 10.7 Å³; O -1.53 e and 11.3 Å³; the perfect host's Be +1.76 e and 1.4 Å³; the perfect host's O -1.76 e and 12.3 Å³", "elastic_dipole_eV": {"r²SCAN": [11.6, 32.4, 22.0, 1.0, 0.0, 0.0], "HSE06": [12.0, 32.8, 22.7, 1.1, 0.0, 0.0], "PBEsol": [11.2, 31.0, 20.4, 1.0, 0.0, 0.0]}, "relaxation_volume_Å3": {"r²SCAN": 15.7, "HSE06": 15.8, "PBEsol": 15.4}, "relaxation_volume_with_the_Fermi_level_at_the_conduction_band_Å3": {"r²SCAN": 7.8, "HSE06": 7.8, "PBEsol": 7.7}}, "saddle": {"charge": -1, "net_spin_μB": 0, "structure_in_r²SCAN": {"point_group_within_0.1_Å": "1", "in_words": "One In has 4 O at 1.91 to 2.08 Å, and lies 0.30 Å from a site of Be, which in the perfect crystal has 4 neighbours at a mean 1.65 Å. One Be lies between the sites, with 2 O at 1.47 to 1.55 Å. A site of Be, which in the perfect crystal has 4 neighbours at a mean 1.65 Å, is empty, with 4 O at 1.72 to 1.80 Å from its middle. A site of Be, which in the perfect crystal has 4 neighbours at a mean 1.65 Å, is empty, with 4 O at 1.74 to 1.82 Å from its middle. The host's other largest moves are O by 0.47 Å, O by 0.34 Å and O by 0.33 Å.", "nearest_atoms_Å": ["In -1.40 -1.36 0.94", "Be 0.55 0.65 -0.59", "O 1.18 -0.14 0.48", "O -0.32 0.86 -1.85", "O 2.48 0.83 -1.80", "O -1.74 0.33 0.13", "O -0.17 2.38 0.23", "O 1.13 -1.73 -1.88", "O -0.28 0.69 2.74", "O 0.03 -2.54 0.28", "O -1.59 -1.61 2.89", "O -3.08 -2.44 0.33"]}, "Bader_charges_and_volumes_in_r²SCAN": "In +1.90 e and 11.2 Å³; Be +1.77 e and 1.6 Å³", "elastic_dipole_eV": {"r²SCAN": [26.5, 28.5, 23.4, -6.1, 2.1, -3.7], "HSE06": [27.0, 29.0, 24.1, -5.9, 2.3, -3.5], "PBEsol": [25.0, 26.9, 21.7, -5.9, 2.3, -3.4]}, "relaxation_volume_Å3": {"r²SCAN": 18.6, "HSE06": 18.8, "PBEsol": 18.1}, "relaxation_volume_with_the_Fermi_level_at_the_conduction_band_Å3": {"r²SCAN": 10.7, "HSE06": 10.8, "PBEsol": 10.4}}, "hop": {"largest_moves_between_its_ends": "Be by (1.3, -0.9, -2.2) Å and In by (0.9, 1.0, 0.3) Å", "barrier_eV": {"r²SCAN": 2.17, "HSE06": 2.16, "PBEsol": 2.04}, "migration_dipole_eV": {"r²SCAN": [4.5, 6.5, 1.4, -6.1, 2.1, -3.7], "HSE06": [4.6, 6.6, 1.4, -5.9, 2.3, -3.5], "PBEsol": [3.9, 5.8, 1.3, -5.9, 2.3, -3.4]}, "migration_volume_Å3": {"r²SCAN": 2.9, "HSE06": 3.0, "PBEsol": 2.7}, "slopes_of_the_barrier": {"meV_per_%_of_biaxial_strain": {"(0 0 1)": {"r²SCAN": -105, "HSE06": -107, "PBEsol": -92}}, "meV_per_%_of_strain_under_uniaxial_stress": {"[1 0 0]": {"r²SCAN": -27, "HSE06": -28, "PBEsol": -22}, "[1 1 0]": {"r²SCAN": -5, "HSE06": -8, "PBEsol": -3}, "[0 1 0]": {"r²SCAN": -86, "HSE06": -84, "PBEsol": -77}}}, "classical_rates_with_an_assumed_prefactor_of_1e13_per_s": {"at_400_°C": {"log10_of_hops_per_s": {"r²SCAN": -3.2, "HSE06": -3.2, "PBEsol": -2.2}, "factor_at_1_GPa_of_pressure": {"r²SCAN": 0.73, "HSE06": 0.73, "PBEsol": 0.75}, "range_of_the_methods_in_decades": 1.0}}}, "agreement_of_the_methods": "Each of the defect's volumes and slopes has 3 methods. Of the 9 that aren't close to zero, they agree on every sign, and their range is a median 9% of the largest size.", "series_in_r²SCAN": {"hydrostatic_pressure": {"volume_change_%": [-1.5, 0.0, 1.5], "pressure_GPa": [3.47, 0.0, -3.27], "lowest_form": {"mean_distance_from_In_to_its_1_nearest_O_Å": [1.877, 1.884, 1.891], "mean_distance_from_an_empty_site_of_Be_to_its_neighbours_less_any_that_has_left_its_site_Å": [1.868, 1.879, 1.891]}, "saddle": {"mean_distance_from_In_to_its_4_nearest_O_Å": [1.981, 1.984, 1.988], "mean_distance_from_an_empty_site_of_Be_to_its_neighbours_less_any_that_has_left_its_site_Å": [1.75, 1.765, 1.78]}, "barrier_eV": [2.225, 2.166, 2.101]}, "biaxial_strain_on_(0 0 1)": {"strain_%": [-2.0, -1.0, 0.0, 1.0, 2.0], "stress_GPa": [-12.19, -5.82, 0.0, 5.32, 10.16], "volume_change_per_unit_strain": 1.65, "lowest_form": {"mean_distance_from_In_to_its_1_nearest_O_Å": [1.873, 1.878, 1.884, 1.89, 1.896], "mean_distance_from_an_empty_site_of_Be_to_its_neighbours_less_any_that_has_left_its_site_Å": [1.853, 1.866, 1.879, 1.893, 1.906]}, "saddle": {"mean_distance_from_In_to_its_4_nearest_O_Å": [1.991, 1.984, 1.984, 1.988, 1.993], "mean_distance_from_an_empty_site_of_Be_to_its_neighbours_less_any_that_has_left_its_site_Å": [1.735, 1.749, 1.765, 1.782, 1.801]}, "barrier_eV": [2.329, 2.26, 2.166, 2.05, 1.918]}, "uniaxial_stress_along_[1 0 0]_unless_another_is_named": {"strain_%": [-1.0, 0.0, 1.0], "stress_GPa": [-4.33, 0.0, 4.08], "volume_change_per_unit_strain": 0.62, "lowest_form": {"direction": ["[1 0 0]", null, "[1 1 0]"], "mean_distance_from_In_to_its_1_nearest_O_Å": [1.884, 1.884, 1.887], "mean_distance_from_an_empty_site_of_Be_to_its_neighbours_less_any_that_has_left_its_site_Å": [1.875, 1.879, 1.885]}, "saddle": {"direction": ["[1 1 0]", null, "[0 1 0]"], "mean_distance_from_In_to_its_4_nearest_O_Å": [1.989, 1.984, 1.989], "mean_distance_from_an_empty_site_of_Be_to_its_neighbours_less_any_that_has_left_its_site_Å": [1.76, 1.765, 1.772]}, "barrier_eV": [2.294, 2.166, 2.145]}}, "run_times": ["r²SCAN relaxation and search for lower states of the perfect supercell, in the DFT code (224 atoms): 176 s on 8 vCPUs (AMD EPYC).", "r²SCAN relaxation and search for lower states, in the DFT code (223 atoms): 152 s on 8 vCPUs (AMD EPYC 9755).", "r²SCAN relaxations and searches for lower states under strain of the perfect supercell, in the DFT code, 5 runs (224 atoms): 192 to 613 s each on 8 vCPUs (AMD EPYC).", "r²SCAN relaxations and searches for lower states under strain, in the DFT code (223 atoms): 1,238 s on 8 vCPUs (AMD EPYC 9755).", "r²SCAN saddle search and search for lower states, in the DFT code (223 atoms): 695 s on 8 vCPUs (AMD EPYC 9755).", "r²SCAN saddle searches and searches for lower states under strain, in the DFT code (223 atoms): 1,032 s on 8 vCPUs (AMD EPYC 9755).", "HSE06 relaxation and search for lower states of the perfect supercell, in the DFT code (224 atoms): 24 s on one H200.", "HSE06 relaxation and search for lower states, in the DFT code (223 atoms): 22 s on one H100.", "HSE06 saddle search and search for lower states, in the DFT code (223 atoms): 29 s on one H100.", "PBEsol relaxation and search for lower states of the perfect supercell, in the DFT code (224 atoms): 72 s on 8 vCPUs (AMD EPYC).", "PBEsol relaxation and search for lower states, in the DFT code (223 atoms): 71 s on 8 vCPUs (AMD EPYC 9755).", "PBEsol saddle search and search for lower states, in the DFT code (223 atoms): 129 s on 8 vCPUs (AMD EPYC 9755)."]}